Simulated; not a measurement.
{"material": "amorphous Fe₈₃B₁₀Ni₇", "nominal_atomic_percent": {"B": 10.0, "Fe": 83.0, "Ni": 7.0}, "how_its_cells_were_made": "The learned potential PET-OMat-S 1.0 cooled 4 melts of about 100 atoms (starting temperature 2600 K) at 71 to 72 K/ps, with its pressure corrected to DFT's, to 45% of their starting temperature, and then to 300 K in a few ps. VASP, in r²SCAN at one k-point, with collinear spin from a ferromagnetic start, then relaxed each glass's atoms and volume at 0 K. So fast a quench leaves more disorder than a real glass has, and the composition may really crystallise or unmix.", "cell": "Number 2 of 4. One cell's values scatter about the glass's.", "atoms_in_the_cell": {"B": 10, "Fe": 83, "Ni": 7}, "structure": {"method": "A learned potential's quench, relaxed in r²SCAN by VASP.", "cubic_cell_side_angstrom": 10.41, "positions_angstrom": {"B": [[5.44, 8.65, 3.98], [9.43, 1.67, 0.69], [3.3, 4.49, 0.59], [6.51, 7.05, 7.59], [6.01, 3.28, 3.88], [0.38, 5.6, 4.83], [9.19, 8.0, 0.02], [3.64, 10.01, 6.66], [9.57, 1.79, 4.01], [0.13, 8.69, 6.35]], "Fe": [[3.19, 2.36, 1.42], [0.01, 3.8, 3.89], [6.0, 2.42, 6.01], [5.58, 5.0, 6.83], [0.7, 3.03, 7.92], [3.23, 2.9, 9.43], [10.38, 8.01, 8.69], [10.15, 6.65, 6.59], [8.02, 3.72, 4.54], [1.03, 1.71, 10.05], [1.82, 0.07, 1.49], [3.86, 8.41, 5.48], [1.65, 5.66, 7.69], [10.24, 0.02, 7.63], [1.73, 4.15, 5.78], [1.51, 9.65, 9.45], [7.4, 1.33, 4.18], [8.24, 7.09, 8.77], [4.69, 1.02, 7.79], [9.76, 4.34, 6.27], [6.79, 4.63, 2.32], [1.99, 8.3, 7.34], [0.51, 2.07, 2.14], [4.43, 7.11, 7.69], [7.75, 6.11, 0.54], [9.07, 7.67, 2.13], [8.99, 2.05, 6.19], [5.38, 1.78, 10.29], [2.19, 0.91, 7.7], [5.62, 9.89, 9.99], [6.59, 5.36, 8.99], [6.22, 2.29, 2.03], [1.69, 7.14, 5.25], [8.05, 9.52, 8.95], [9.1, 0.04, 2.59], [3.5, 3.38, 7.14], [10.25, 8.38, 4.16], [2.21, 8.19, 3.07], [3.95, 5.21, 8.98], [9.45, 5.0, 8.68], [3.31, 0.63, 9.94], [6.11, 5.26, 4.52], [5.98, 9.12, 7.51], [2.33, 5.23, 3.77], [2.38, 7.14, 9.49], [4.71, 1.71, 3.69], [3.54, 5.9, 5.96], [1.46, 4.23, 1.74], [9.99, 3.64, 0.25], [9.59, 10.38, 5.19], [9.16, 1.75, 9.0], [1.73, 9.79, 5.57], [3.78, 9.19, 8.59], [0.85, 1.88, 5.61], [0.81, 8.26, 1.01], [3.31, 8.73, 0.57], [6.94, 1.27, 8.51], [7.7, 8.96, 4.24], [7.61, 3.26, 10.34], [3.59, 10.0, 3.61], [5.06, 6.21, 1.01], [8.42, 8.33, 6.58], [7.53, 0.21, 6.49], [5.29, 4.01, 0.35], [7.35, 8.65, 0.85], [6.8, 7.09, 2.91], [0.51, 6.39, 2.85], [5.73, 7.59, 9.61], [6.32, 10.14, 2.71], [6.14, 7.45, 5.58], [3.34, 1.42, 5.56], [4.31, 4.24, 2.58], [5.53, 3.25, 8.44], [4.27, 6.76, 3.68], [9.18, 4.93, 2.15], [4.15, 3.8, 4.9], [2.65, 6.35, 1.44], [8.7, 6.18, 4.34], [7.77, 3.55, 7.6], [7.59, 0.73, 0.58], [9.82, 10.08, 0.12], [10.4, 6.19, 0.22], [7.82, 5.79, 6.61]], "Ni": [[5.45, 10.27, 5.28], [4.97, 8.37, 1.98], [1.03, 0.36, 3.65], [4.41, 0.37, 1.57], [1.61, 4.59, 9.76], [2.34, 2.68, 3.67], [8.59, 2.58, 2.3]]}}, "density": {"method": "The volume that VASP's r²SCAN gave after the learned potential's quench.", "known_error": "Against 31 measured amorphous metals it was 3% high on average, and its root-mean-square error in a change was 9%.", "g_per_cm3": 7.59}}